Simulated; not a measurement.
{"formula": "BiCu3S3", "space_group": "P2_12_12_1", "property": "relaxed structure and ground state", "method": {"name": "r²SCAN", "program": "ABINIT 10.8.3", "in_general": "The crystal is relaxed with density functional theory in ABINIT, a plane-wave PAW code, using r²SCAN, a meta-GGA functional, with spin. DFT starts from a learned potential's guess (PET-MAD or PET-OMat) where that lies near the starting structure, and from the starting structure too where the guess goes far. A few collinear magnetic orders are tried wherever a moment survives, and the relaxation keeps the starting symmetry unless such an order lowers it. All this is at 0 K, for perfectly ordered crystals, without zero-point energy, spin–orbit coupling, a Hubbard U or long-range dispersion forces. ABINIT's PAW files are the JTH set, which was made with PBE.", "caveats": ["Spin–orbit coupling, which is left out, may narrow or close this gap. In our tests on 266 insulators with bismuth, pooled over methods from PBE and r²SCAN to hybrids and G₀W₀, it took 0.45 eV off the gap in the median, and up to 1.7."]}, "structure": {"cell": {"a": 6.826, "b": 7.626, "c": 10.365}, "sites": [["Bi", "4a", 0.1395, 0.1874, 0.2607], ["Cu", "4a", 0.0318, 0.5521, 0.5478], ["Cu", "4a", 0.0867, 0.2125, 0.6025], ["Cu", "4a", 0.152, 0.3458, 0.9067], ["S", "4a", 0.0694, 0.8095, 0.4296], ["S", "4a", 0.0905, 0.8238, 0.0672], ["S", "4a", 0.1, 0.5568, 0.7587]], "relaxed_in": "r²SCAN", "starting_structure": "a measured one from the Crystallography Open Database", "before_relaxation": {"space_group": "P2_12_12_1", "cell": {"a": 6.716, "b": 7.723, "c": 10.395}, "sites": [["Bi", "4a", 0.1286, 0.1972, 0.256], ["Cu", "4a", 0.0263, 0.5573, 0.5356], ["Cu", "4a", 0.0784, 0.1904, 0.6047], ["Cu", "4a", 0.1376, 0.3518, 0.9017], ["S", "4a", 0.0862, 0.8214, 0.4305], ["S", "4a", 0.0922, 0.8177, 0.0633], ["S", "4a", 0.1092, 0.5542, 0.7462]]}}, "values": {"volume_Å3_per_atom": 19.27, "density_g_per_cm3": 6.1, "formation_energy_eV_per_atom": -0.29, "band_gap_eV": 0.84, "least_direct_gap_eV": 0.84, "magnetic_order": "none"}, "measured": ["Measured at an unlisted temperature: a = 6.716 Å, b = 7.723 Å and c = 10.395 Å (Kocman and Nuffield, Acta Crystallographica B, 1973; COD 9007578). The relaxed volume is 0.1% larger. In the measured cell, the relaxed fractional coordinates put every atom within 0.19 Å of its measured place."], "notes_on_the_results": {"notes": ["Relaxed BiCu₃S₃: space group P2_12_12_1, 28 atoms in the primitive cell, 19.27 Å³ per atom, 6.10 g/cm³", "Neighbours: Bi has 5 S (3 at 2.59 to 2.64 and 2 at 3.41 to 3.44 Å) [BiS₃ trigonal pyramid; 2 more S at 3.66 to 3.67 Å]. Cu1 has 3 S (1 at 2.24, 1 at 2.27 and 1 at 2.33 Å) and 3 Cu (1 at 2.61, 1 at 2.68 and 1 at 2.72 Å). Cu2 has 4 S (3 at 2.25 to 2.30 and 1 at 3.09 Å) and 1 Cu at 2.68 Å [CuS₄, with angles of 96 to 126°; 1 more S at 3.56 Å]. Cu3 has 3 S (2 at 2.25 and 1 at 2.29 Å) and 2 Cu at 2.61 and 2.72 Å [CuS₃, flat, with angles of 115, 119 and 125°]. S1 has 3 Cu (1 at 2.25, 1 at 2.29 and 1 at 2.33 Å) and 2 Bi at 2.61 and 3.41 Å. S2 has 3 Cu (1 at 2.25, 1 at 2.27 and 1 at 2.30 Å) and 1 Bi at 2.59 Å. S3 has 4 Cu (3 at 2.24 to 2.26 and 1 at 3.09 Å) and 1 Bi at 2.64 Å. The shortest Bi–Cu distance is 3.45 Å.", "DFT ends in this structure both from the starting structure and from a learned potential's guess.", "Formation energy: −0.290 eV per atom, from rhombohedral Bi (space group R-3m), fcc Cu (space group Fm-3m) and orthorhombic S₈ (space group Fddd).", "Magnetism: no moments survive from a start with parallel spins.", "Band gap (r²SCAN): 0.84 eV, direct, at Γ. Spin–orbit coupling, which is left out, may narrow or close this gap. In our tests on 266 insulators with bismuth, pooled over methods from PBE and r²SCAN to hybrids and G₀W₀, it took 0.45 eV off the gap in the median, and up to 1.7."]}, "run_times": {"this_calculation": ["The learned potential PET-MAD, first guess at the structure, which DFT may not use (28 atoms): 15 s on 4 vCPUs (Intel Xeon).", "ABINIT, r²SCAN single point, 5 runs (28 atoms): from 15 min (36 k-points) to 34 min (64 k-points) on 16 vCPUs, summing to 1.9 h.", "The learned potential PET-OMat, finite-difference Hessian to precondition DFT's relaxation, 3 runs (28 atoms): 11 to 16 s each on 4 vCPUs (AMD EPYC), summing to 39 s.", "ABINIT, r²SCAN relaxation, 3 runs (28 atoms): from 42 min (12 k-points, 3 steps) to 1.9 h (24 k-points, 5 steps) on 16 vCPUs, summing to 4.3 h.", "ABINIT, r²SCAN single point with band energies (28 atoms, 36 k-points, bands at 101 k-points): 37 min on 16 vCPUs (Intel Xeon).", "Together these used 109 vCPU-hours."]}}